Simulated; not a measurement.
{"formula": "SeF", "space_group": "P1", "property": "effective masses", "method": {"name": "r²SCAN+rVV10 without spin–orbit coupling or phonons, as the bare bands' conductivity masses, averaged over each edge's carriers at 300 K", "program": "The DFT code and BoltzTraP2 26.3.1", "known_error": "In our tests against HSE06 with spin–orbit coupling, r²SCAN's mean masses were 8% off for the electrons of 12 semiconductors and 13% off for the holes of nine, which were mostly too light."}, "notes": ["A carrier's mass is the harmonic mean over directions.", "The distance to the next band is the least at one k-point, among the states within 0.1 eV of the edge.", "Coordinates of k are in the reciprocal axes of the conventional cell.", "The remaining notes are on the crystal's structure and ground state.", "The gap of a halide in r²SCAN+rVV10 is typically 25 to 35% too narrow, by our tests."], "structure": {"cell": {"a": 4.874, "b": 4.861, "c": 7.541, "alpha": 100.57, "beta": 103.21, "gamma": 105.19}, "sites": [["Se", "1a", 0, 0, 0], ["Se", "1a", 0.0069, 0.6572, 0.6195], ["Se", "1a", 0.3664, 0.8581, 0.189], ["Se", "1a", 0.5623, 0.6185, -0.0212], ["F", "1a", 0.131, 0.9684, 0.5235], ["F", "1a", 0.6583, 0.6945, 0.5509], ["F", "1a", 0.8182, 0.3326, 0.6877], ["F", "1a", 0.9585, 0.4286, 0.4031]], "relaxed_in": "r²SCAN+rVV10", "starting_structure": "a calculated one from the Alexandria database"}, "values": {"electron_mass_mₑ": 0.41, "electron_masses_by_direction_mₑ": {"at 11° from [110]": 0.17, "at 11° from [1−10]": 0.65, "normal to the ab plane": 45}, "electron_density_of_states_mass_mₑ": 1.2, "effective_density_of_conduction_states_at_300_K_per_cm3": 3.4e+19, "conduction_bottom_at": "zone-boundary point k = (0.5, 0, −0.5)", "distance_to_the_next_conduction_band_eV": 1.02, "hole_mass_mₑ": 1.3, "hole_masses_by_direction_mₑ": {"at 17° from the normal to the bc plane": 0.71, "at 5° from b": 1.2, "at 3° from the normal to the ab plane": 17}, "hole_density_of_states_mass_mₑ": 3.3, "effective_density_of_valence_states_at_300_K_per_cm3": 1.5e+20, "valence_top_at": "near k = (0.37, 0.38, −0.57)", "distance_to_the_next_valence_band_eV": 0.41}, "ground_state": {"method": "r²SCAN+rVV10", "program": "dft", "energy_above_hull_meV_per_atom": 40, "magnetic_order": "none"}, "notes_on_the_results": {"notes": ["The remaining notes are on the crystal's structure and ground state.", "Another structure of this formula, one from Alexandria in space group P1 too but with its atoms arranged differently, lies 7 meV per atom below the crystal."]}, "run_times": {"this_property": ["r²SCAN+rVV10 single point with band energies, 5 runs (8 atoms, 75 k-points): from 10 s (bands at 281 k-points) to 18 s (bands at 176 k-points) on 16 vCPUs, summing to 63 s.", "r²SCAN+rVV10 single point with band energies (8 atoms, 75 k-points, bands at 1 k-point): 12 s on 4 vCPUs (AMD EPYC).", "BoltzTraP2, band interpolation and Boltzmann transport (8 atoms, 3 bands, 681 irreducible k-points): 19 s on 4 vCPUs (AMD EPYC).", "Together these used 19 vCPU-minutes."]}}